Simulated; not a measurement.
{"formula": "BaTi4O9", "space_group": "Pmmn", "property": "the electronic and static permittivities, Born charges and optical vibrations at Γ", "method": {"name": "the dielectric response, starting from the crystal as relaxed in revPBE+D3", "program": "our DFT code", "run_in": "revPBE+D3", "as_run": ["Our DFT code calculated the response to a field and the vibrations at Γ by perturbation theory in revPBE+D3, for the relaxed crystal."], "by_quantity": ["birefringence: revPBE+D3, of the electrons alone, at long wavelengths; in size", "refractive index: revPBE+D3, of the electrons alone, at long wavelengths"], "in_general": "Perturbation theory gives the electronic permittivity and, except in most magnets, the Born charges. Where it can't take the ground state's functional, another stands in. Harmonic vibrations give the ions' part. Against measurements, r²SCAN's electronic permittivity was typically 5% off (HSE06's 2%), at worst 31% high or 66% low, and the top frequency 3%. Across 120 crystals, r²SCAN's static permittivity was typically 4% off below 20, and 21% above. Our DFT code gives the electrons' response and force constants. A repeat uses VASP. Our own scripts take slopes where runs give only forces or Berry phases, impose symmetry and sum rules, find the modes, and apply Gonze and Lee's formulas."}, "notes": ["Our DFT code calculated the response to a field and the vibrations at Γ by perturbation theory in revPBE+D3, for the relaxed crystal."], "values": {"electronic_permittivity": 5.65, "static_permittivity": 55.6, "refractive_index": 2.377, "birefringence": 0.077, "lowest_optical_vibration_at_Γ_in_cm⁻¹": 46, "highest_vibration_at_Γ_without_the_longitudinal_shift_in_cm⁻¹": 867, "highest_vibration_at_Γ_with_the_longitudinal_shift_in_cm⁻¹": 938}, "structure": {"origin_choice": 2, "cell": {"a": 3.796, "b": 14.569, "c": 6.326}, "sites": [["Ba", "2a", 0.25, 0.25, 0.2119], ["Ti", "4e", 0.25, 0.5375, 0.6972], ["Ti", "4e", 0.25, 0.6287, 0.2513], ["O", "2b", 0.25, 0.75, 0.1578], ["O", "4e", 0.25, 0.0108, 0.348], ["O", "4e", 0.25, 0.101, 0.7565], ["O", "4e", 0.25, 0.5932, 0.9422], ["O", "4e", 0.25, 0.6523, 0.5473]], "relaxed_in": "revPBE+D3", "starting_structure": "a calculated one from the Materials Project"}, "notes_on_the_results": {"notes": ["Electronic permittivity ε∞, with the ions held: 5.77 along a, 5.41 along b and 5.78 along c, with a mean of 5.65. Well below the gap and above the vibrations, the mean gives a refractive index of 2.377, and the birefringence is 0.077.", "Born charges in e, as means over directions, with their range over an element's sites: Ba +2.98, Ti +5.03 to +6.46, O −3.22 to −2.70.", "Static permittivity, with the ions free and the cell held: 72.6 along a, 45.4 along b and 48.7 along c, with a mean of 55.6. Of the 49.9 that the ions add to the mean, 9.20 comes from the vibration at 122 cm⁻¹ (kinetic energy 73% Ti and 27% O), 6.27 from that at 64 cm⁻¹ (68% Ba, 19% O and 13% Ti) and 5.25 from that at 257 cm⁻¹ (52% O and 48% Ti). The lowest vibration that adds 0.1 or more is at 49 cm⁻¹ (41% O, 38% Ti and 21% Ba), and adds 4.05. The polar vibrations' mean frequency, weighted by what each adds and taken over inverse squares, is 90 cm⁻¹.", "Optical vibrations at Γ, without the longitudinal shift, run from 46 to 867 cm⁻¹, and number 81. The lowest one's kinetic energy is 91% Ba, and the highest one's 89% O and 11% Ti. With the field that a long polar wave brings, the highest frequency in any direction is 938 cm⁻¹, and that vibration's kinetic energy is 80% O and 19% Ti."]}, "run_times": {"this_calculation": ["Our DFT code, revPBE+D3 DFPT Γ-point phonons, permittivity and Born charges with their ground state (28 atoms, 24 k-points, further k-points of its own for the field's response): 43 s on 16 vCPUs (AMD EPYC).", "Our DFT code, revPBE+D3 DFPT Γ-point phonons with their ground state (28 atoms, 112 k-points): 3.5 min on 16 vCPUs (Intel Xeon).", "Together these used 68 vCPU-minutes."]}}